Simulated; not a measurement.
{"fragment": "H2", "formula": "H2", "face": "NiAl(100)", "about": "Part of a network of reactions for the thermal atomic layer deposition of NiAl on itself. The slab was cut from the crystal at rev-vdW-DF2's lattice (a = 2.881 Å), and is 8.6 Å thick, with its lowest 57% of atoms held and Al outermost. In rev-vdW-DF2 its surface energy is 26% above that of the lowest face that was tried, (110), at chemical potentials midway between those of the film's equilibria with its two neighbouring solids. In rev-vdW-DF2's tests of this slab with Cl, CO and an adatom, a finer k-mesh than the energies' moved an energy of adsorption by up to 0.02 eV (1.4%), a wider cell (where the site was the same) by 0.007 eV (0.4%), and more held layers by 0.03 eV (1.9%), where the percentages are of those energies' mean size.", "method": "Plane-wave PAW DFT. rev-vdW-DF2 made the structures and vibrations, from starts that learned potentials proposed, and r²SCAN+rVV10, optB88-vdW and RPBE are single points on those structures. optB88-vdW is close kin to rev-vdW-DF2, so their agreement shows little, and RPBE has no dispersion, so it binds large fragments too weakly. A star marks what is adsorbed. Each fragment is alone in its cell on a clean face, where a film that grows is crowded and rough. Energies are electronic, with no zero-point energy unless they say so. The slab is Al48Ni36, with its lowest 48 atoms held, in a cell of 1.00 nm² by 25 Å, with a dipole correction. Its k-mesh is 2×2 shifted for structures and 3×3 shifted for energies, which are extrapolated from a Gaussian smearing of 0.2 eV. Each energy had a search for lower electronic states. rev-vdW-DF2's also tested for a magnet, and the other methods have spin only where it found one. Free molecules and solids were relaxed in rev-vdW-DF2 too, in cells and meshes of their own, and each method has one cutoff for them and the slab. Atoms count as bonded within 1.22 times the sum of their covalent radii plus 0.1 Å, and hollows of different stacking aren't told apart. Wavenumbers are with the slab held still, so by the reduced mass the stretch of a bond to one of its atoms is too low, by up to about half where that atom is much the lighter.", "search": "The learned potential PET-MAD relaxed 40 starts, which were made by bringing the free molecule down onto the face, so a form that lies behind a barrier isn't among them. Another learned potential relaxed 48 more starts. DFT relaxed 4 of the proposed structures.", "known_errors": ["Against 9 binding energies of H, O and small molecules on Ru, Rh and Ir, derived from measurements, the mean absolute error was 0.33 eV (29% of the mean size) in rev-vdW-DF2, 0.49 (43%) in r²SCAN+rVV10, 0.33 (29%) in optB88-vdW and 0.29 (25%) in RPBE. In rev-vdW-DF2, all of them were too strong. RPBE's error is mostly that of NH₃ and two alkanes, which it binds too weakly or not at all. In rev-vdW-DF2, 7 differences between them of over 0.2 eV (0.61 on average) were 25% off, and 100% had the right sign. So rev-vdW-DF2 missed our pass mark (0.2 eV and 25%, with differences under 50% off and 85% right in sign). Trends between faces are barely tested. No measured case had a halogen, a precursor or a large ligand, or was on Mo or a compound.", "A random 75 early fragments were searched again, about three times as hard and from another seed. In rev-vdW-DF2 that found a state over 0.1 eV lower (3% of a mean formation energy) in 6 of them, by at most 0.8 eV. The larger ones among them had had about 50 to 65 starts on PET-MAD, where later ones have 112."], "adsorption_energy_eV": {"reaction": "H2(g) → H2*", "rev-vdW-DF2": -0.04, "r²SCAN+rVV10": -0.03, "optB88-vdW": -0.05, "RPBE": 0.0, "range": "0.05 eV, of values near zero (0.02 eV without RPBE)", "signs": "too near zero to tell"}, "desorption": {"about": "Whole, by detailed balance with an ideal gas, assuming that every collision sticks with no barrier, on 15 sites a nm². It may react sooner. The adsorbate's atoms vibrate harmonically on a rigid slab, with imaginary modes and those under 50 cm⁻¹ raised to that, which understates the entropy of what is loosely bound.", "°C": [200, 300, 400], "rev-vdW-DF2_zero_point_change_on_adsorbing_eV": 0.02, "unbound_at_this_structure_or_too_weakly_bound_for_a_rate_in": ["rev-vdW-DF2", "r²SCAN+rVV10", "optB88-vdW", "RPBE"]}, "in_rev-vdW-DF2": {"bonded": "no bond to the slab", "bonds_to_the_slab_Å": "none, and the nearest contact is 3.87 Å", "own_bonds_Å": {"H1–H2": 0.75}, "bader_charge_e": -0.02, "bader_charges_e": {"H1": -0.0, "H2": -0.02}, "work_function_eV": {"clean": 4.22, "with_it": 4.21}, "largest_move_of_a_slab_atom_Å": 0.01, "wavenumbers_cm-1": "34 59 77 120 123 4274", "structure_Å": "H1 0.00 0.00 4.23; H2 0.02 -0.02 3.48"}, "run_times": ["a search for a fragment's poses with the learned potential PET-MAD (86 atoms): 161 s on 16 vCPUs (Intel Xeon).", "relaxations with a learned potential, and not DFT (86 atoms): 3 s on one shared H100.", "rev-vdW-DF2 relaxation of a slab, 5 runs (84 to 86 atoms): 53 to 423 s each on 16 vCPUs (AMD EPYC, Intel Xeon).", "rev-vdW-DF2 single point on a slab, with a search for lower electronic states, 3 runs (84 to 86 atoms): 25 to 516 s each on 16 vCPUs (AMD EPYC, Intel Xeon).", "r²SCAN+rVV10 single point on a slab, with a search for lower electronic states, 2 runs (84 to 86 atoms): 99 to 214 s each on 16 vCPUs (AMD EPYC, Intel Xeon).", "optB88-vdW single point on a slab, with a search for lower electronic states, 2 runs (84 to 86 atoms): 37 to 41 s each on 16 vCPUs (AMD EPYC, Intel Xeon).", "RPBE single point on a slab, with a search for lower electronic states, 2 runs (84 to 86 atoms): 37 to 58 s each on 16 vCPUs (AMD EPYC, Intel Xeon).", "rev-vdW-DF2 force constants of an adsorbate by finite differences in the DFT code (86 atoms): 167 s on 16 vCPUs (Intel Xeon)."]}